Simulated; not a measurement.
{"formula": "AgGaSe2", "space_group": "I-42d", "property": "the elastic constants, and the bulk, shear and Young's moduli", "method": {"name": "small strains, starting from the crystal as relaxed in LAK", "program": "VASP 6.6.1", "run_in": "LAK", "as_run": ["VASP strained the relaxed crystal, in LAK."], "in_general": "The cell is strained slightly along each independent direction, its atoms are relaxed, and the elastic constants are read from the stresses, in the ground state's own method and magnetic order. The moduli are Hill's means for a dense polycrystal at 0 K. They say how a perfect crystal gives at first, and nothing of when it yields or breaks. Our DFT code, VASP or ABINIT gives the forces and stresses, and our own scripts fit the constants to them. Outside our DFT code they also relax the atoms, and they correct VASP's stress for its cutoff."}, "notes": ["VASP strained the relaxed crystal, in LAK."], "caution": "Some of these results are doubtful; see the notes after them.", "values": {"bulk_modulus_in_GPa": null, "shear_modulus_in_GPa": null, "Young's_modulus_in_GPa": null}, "structure": {"cell": {"a": 6.165, "c": 11.113}, "sites": [["Ag", "4a", 0, 0, 0], ["Ga", "4b", 0, 0, 0.5], ["Se", "8d", 0.2885, 0.25, 0.125]], "relaxed_in": "LAK", "starting_structure": "a measured one from the Crystallography Open Database"}, "notes_on_the_results": {"notes": ["Stiffness: no reliable result. Two cells with opposite strains lie on average 0.09 meV per atom lower than they would if their stress were linear in the strain, so the stresses give no reliable elastic constants. That happens where the atoms are about to shift off their places, and any strain of that kind tips them.", "A linear fit to the stresses all the same gives, in GPa, C₁₁ = 68.0, C₁₂ = 42.4, C₁₃ = 43.4, C₃₃ = 63.2, C₄₄ = 22.1, C₆₆ = 23.3 (atoms relaxed under strains of about 1%, x along a and y in the plane of a and b). Hill's mean of those gives a bulk modulus of 50.8 GPa and a shear modulus of 17.3 GPa. These numbers may be far off, and don't count as results."]}, "run_times": {"this_calculation": ["The learned potential PET-OMat, finite-difference Hessian to precondition DFT's relaxation, 5 runs (8 atoms): 8 s each on 4 vCPUs (AMD EPYC), summing to 40 s.", "VASP, LAK relaxation in a fixed cell for the elastic constants, 5 runs (8 atoms, 5×5×5 k-mesh): from 2.0 min (2 steps) to 37 min (18 steps) on 16 vCPUs, summing to 69 min.", "Together these used 19 vCPU-hours."]}}